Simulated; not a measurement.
{"formula": "Ca2Ir3AgSn4", "space_group": "P-4m2", "property": "orbital make-up of the electronic states", "method": {"name": "r²SCAN, with Löwdin's projections of the states", "program": "our DFT code", "known_error": "In our tests on 61 crystals, our DFT code and VASP agreed within 0.05 eV on a centre and 1 point on a share nine times in ten, but another choice of orbitals often changes a share by 10 to 60% of itself, and typically moves a centre by 0.1 eV, or by 0.3 for an early metal's d and 0.7 for a metal's p."}, "notes": ["Our DFT code projects the states on free atoms' orbitals, made orthogonal by Löwdin's method, and our own script averages over energy, so counts and shares are approximate.", "A shell's centre is the mean energy of the middle 80% of its filled states, over all its element's atoms, and its marks are the means around their 10% and 90% points. Its count includes its share of the bonds, so a formally empty shell has one too.", "Energies are from the Fermi level, and states are counted down to −12 eV, or −17 for Sn 5s and Sn 5p. A shell may have gaps between its marks, so its centre is a mean and needn't be a level. Weight in a distant band can pull a mark far out, and the centre too.", "Densities of states are of both spins, and are converged to about 5%, except beside narrow peaks and in dips. Those at the Fermi level are averaged over about 0.1 eV, so beside a steep edge they take in its tail.", "The rest of the states lies in shells that aren't named, such as most elements' outer s, or in no orbital, as between the atoms. Most metals' empty p shells aren't projected on, so their neighbours' counts and shares take in part of that weight.", "The empty d shell of Ca is projected on for the shares, and not for the counts.", "The d shell of Ca is wide enough to take in part of the neighbours' states, so its weight at the Fermi level can be too high.", "These states are calculated without spin–orbit coupling, which would split Ir 5d and Sn 5p."], "structure": {"cell": {"a": 4.469, "c": 11.046}, "sites": [["Ca", "2g", 0, 0.5, 0.2534], ["Ir", "1a", 0, 0, 0], ["Ir", "2g", 0, 0.5, 0.6306], ["Ag", "1b", 0.5, 0.5, 0], ["Sn", "1c", 0.5, 0.5, 0.5], ["Sn", "1d", 0, 0, 0.5], ["Sn", "2g", 0, 0.5, 0.8647]], "relaxed_in": "r²SCAN", "starting_structure": "a calculated one from the Alexandria database"}, "values": {"filled_shells": {"Ir 5d": {"electrons_per_atom": 8.3, "centre_eV": -2.49, "lower_mark_eV": -4.3, "upper_mark_eV": -1.1}, "Ag 4d": {"electrons_per_atom": 9.8, "centre_eV": -5.57, "lower_mark_eV": -6.2, "upper_mark_eV": -4.2}, "Sn 5s": {"electrons_per_atom": 1.5, "centre_eV": -7.99, "lower_mark_eV": -9.9, "upper_mark_eV": -3.1}, "Sn 5p": {"electrons_per_atom": 2.9, "centre_eV": -3.41, "lower_mark_eV": -6.5, "upper_mark_eV": -0.6}}, "states_at_the_fermi_level_per_eV_per_atom": 0.55, "mean_states_per_eV_per_atom_in_ranges_from_the_fermi_level": {"−1.5 to 0 eV": 0.52, "−0.3 to 0 eV": 0.6, "0 to 0.3 eV": 0.52, "0 to 1.5 eV": 0.43}, "shares_at_the_fermi_level_percent": {"Ir 5d": 35, "Sn 5p": 34, "Ca 3d": 16, "Sn 5s": 3, "Ag 4d": 1, "the rest": 10}, "states_at_the_fermi_level_per_eV_per_atom_of_its_element": {"Ca 3d": 0.43, "Ir 5d": 0.64, "Ag 4d": 0.078, "Sn 5s": 0.046, "Sn 5p": 0.47}}, "ground_state": {"method": "r²SCAN", "program": "our DFT code", "energy_above_hull_meV_per_atom": 93, "magnetic_order": "none"}, "notes_on_the_results": {"notes": ["Within 1.5 eV of the Fermi level the density of states, per eV and atom and averaged over about 0.1 eV, is highest (0.62) at −0.15 eV. Within 1.5 eV of the Fermi level it is lowest (0.32) at +1.35 eV."]}, "run_times": {"this_property": ["Our DFT code, r²SCAN single point with density of states, 2 runs (10 atoms, 256 k-points, 1,350-point k-mesh for the density of states): 22 to 55 s each on 16 vCPUs.", "Of these, the runs added for the analysis of the shells (methods run: r²SCAN) used 15 vCPU-minutes.", "Of these, the runs added for the analysis of the Fermi level (methods run: r²SCAN) used 5.9 vCPU-minutes.", "A calculation may also rest on runs that weren't added for it."]}}